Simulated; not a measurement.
{"formula": "SrWON2", "space_group": "P1", "property": "Seebeck coefficient against doping and temperature", "of": {"carriers": "electrons"}, "method": {"name": "Boltzmann equation at a constant relaxation time, on HSE06's bands with spin–orbit coupling, as our own script fitted them to its levels and r²SCAN's", "program": "The DFT code and BoltzTraP2 26.3.1", "known_error": "In our tests on 16 doped crystals with gaps under 1 eV in r²SCAN, it missed 66 measured coefficients by 20 μV/K in the median, and nine in ten by under 70. Our checks add no k-points between the lines that a note describes, so a value can occasionally be off by several times what they show, above all where many bands cross near an edge, as in a supercell."}, "notes": ["Each mass is that of one parabolic band with as many electrons and the same conductivity or Seebeck coefficient.", "While one sign of carrier conducts, the coefficient depends on how the relaxation time changes with energy, and not on its length. The second set of values has scattering in proportion to the density of states, which in doped crystals missed measurements by more, nearly always falling short, and sometimes had the wrong sign.", "The highest power factor is sought among the dopings of 10¹⁷ to 10²¹ per cm³ that give the coefficient the carriers' own sign, and leave the Fermi level within 0.5 eV of the gap.", "Doping only moves the Fermi level in the static crystal's bands, which is crude at 10²¹ per cm³. Phonon drag and polarons are left out, and whether the crystal can be so doped or so heated isn't calculated."], "caution": "Some of these results are doubtful; see the notes after them.", "structure": {"cell": {"a": 5.613, "b": 5.664, "c": 9.802, "alpha": 74.53, "beta": 73.71, "gamma": 60.72}, "sites": [["Sr", "1a", 0, 0, 0], ["Sr", "1a", 0.2345, 0.2729, 0.2445], ["Sr", "1a", 0.4874, 0.5349, 0.4836], ["Sr", "1a", 0.7432, 0.7678, 0.7451], ["W", "1a", 0.1028, 0.1576, 0.6115], ["W", "1a", 0.386, 0.3946, 0.8575], ["W", "1a", 0.6352, 0.6164, 0.1075], ["W", "1a", 0.8409, 0.9211, 0.3731], ["O", "1a", 0.2469, 0.7507, 0.2658], ["O", "1a", 0.2693, 0.1867, 0.7797], ["O", "1a", 0.4949, 0.0039, 0.036], ["O", "1a", 0.773, 0.7159, 0.2675], ["N", "1a", 0.0091, 0.5044, 0.5214], ["N", "1a", 0.2609, 0.7146, 0.7431], ["N", "1a", 0.4762, 0.5272, 0.0013], ["N", "1a", 0.5114, 1.0057, 0.5053], ["N", "1a", 0.7396, 0.2472, 0.2466], ["N", "1a", 0.7596, 0.2258, 0.7665], ["N", "1a", 0.9836, 0.507, 1.0007], ["N", "1a", 0.9972, 0.029, 0.4967]], "relaxed_in": "r²SCAN", "starting_structure": "a calculated one from the Open Quantum Materials Database"}, "values": {"net_doping_per_cm3": [1e+18, 1e+19, 1e+20, 1e+21], "seebeck_coefficient_microvolt_per_K": {"300 K": [-519, -322, -145, -28], "600 K": [-610, -412, -220, -54], "900 K": [-653, -456, -260, -77]}, "seebeck_coefficient_with_scattering_by_density_of_states_microvolt_per_K": {"300 K": [-471, -274, -98, -15], "600 K": [-559, -362, -175, -37], "900 K": [-611, -414, -221, -57]}, "seebeck_coefficient_by_axis_microvolt_per_K": {"best conducting": {"300 K": [-520, -323, -146, -31], "600 K": [-611, -414, -222, -61], "900 K": [-657, -459, -264, -85]}, "second": {"300 K": [-518, -322, -144, -22], "600 K": [-609, -411, -219, -40], "900 K": [-648, -451, -254, -55]}, "third": {"300 K": [-502, -304, -117, null], "600 K": [-580, -382, -191, null], "900 K": [-622, -455, -266, -166]}}, "conductivity_over_relaxation_time_1e18_per_ohm_m_s": {"300 K": [0.047, 0.47, 4.6, 38], "600 K": [0.044, 0.44, 4.4, 36], "900 K": [0.041, 0.41, 4.1, 33]}, "conductivity_over_relaxation_time_by_axis_1e18_per_ohm_m_s": {"best conducting": {"300 K": [0.088, 0.88, 8.7, 74], "600 K": [0.084, 0.84, 8.3, 71], "900 K": [0.079, 0.79, 7.8, 67]}, "second": {"300 K": [0.049, 0.49, 4.8, 39], "600 K": [0.047, 0.47, 4.6, 35], "900 K": [0.043, 0.43, 4.2, 31]}, "third": {"300 K": [0.0029, 0.029, 0.26, null], "600 K": [0.0022, 0.022, 0.2, null], "900 K": [0.0019, 0.019, 0.18, 1.6]}}, "undoped_seebeck_coefficient_microvolt_per_K": {"600 K": -324, "900 K": -238}, "undoped_seebeck_coefficient_with_scattering_by_density_of_states_microvolt_per_K": {"600 K": -730, "900 K": -508}, "undoped_seebeck_coefficient_by_axis_microvolt_per_K": {"best conducting": {"600 K": -462, "900 K": -378}, "second": {"600 K": -904, "900 K": -564}, "third": {"600 K": 1236, "900 K": 873}}, "undoped_conductivity_over_relaxation_time_1e18_per_ohm_m_s": {"600 K": 1.2e-05, "900 K": 0.002}, "undoped_conductivity_over_relaxation_time_by_axis_1e18_per_ohm_m_s": {"best conducting": {"600 K": 1.8e-05, "900 K": 0.0031}, "second": {"600 K": 1.3e-05, "900 K": 0.0021}, "third": {"600 K": 6.3e-06, "900 K": 0.00099}}, "undoped_carriers_of_each_sign_per_cm3": {"600 K": 180000000000000.0, "900 K": 3.2e+16}, "fermi_level_above_the_conduction_band_bottom_eV": {"300 K": [-0.09, -0.03, 0.05, 0.27], "600 K": [-0.24, -0.12, 0.02, 0.26], "900 K": [-0.41, -0.23, -0.04, 0.25]}, "conductivity_mass_in_electron_masses": {"300 K": [0.6, 0.6, 0.61, 0.74], "600 K": [0.63, 0.64, 0.65, 0.79], "900 K": [0.68, 0.68, 0.7, 0.85]}, "seebeck_mass_in_electron_masses": {"300 K": [1.2, 1.2, 1.2, 0.93], "600 K": [1.2, 1.2, 1.2, 0.92], "900 K": [1.2, 1.2, 1.1, 0.89]}, "highest_power_factor_over_relaxation_time_1e10_W_per_m_K2_s": {"300 K": 9.9, "600 K": 24, "900 K": 34}, "doping_at_that_power_factor_per_cm3": {"300 K": 2e+20, "600 K": 2e+20, "900 K": 3e+20}, "seebeck_coefficient_at_that_power_factor_microvolt_per_K": {"300 K": -111, "600 K": -156, "900 K": -172}, "gap_of_these_bands_eV": 1.41}, "ground_state": {"method": "r²SCAN", "program": "dft", "energy_above_hull_meV_per_atom": 0, "magnetic_order": "none"}, "notes_on_the_results": {"notes": ["The bands are r²SCAN's, corrected by a fit to HSE06's own levels at 40 k-points. Near the edges the fit misses a point that is left out of it by about 2 meV, on average.", "The bands have a gap of 1.41 eV, against a gap of 0.85 eV in r²SCAN with spin–orbit coupling.", "Within 0.3 eV of their bottom, the conduction bands have minima at Γ (one valley).", "The sums count the calculated bands' states within 1.2 eV of the band edges, with BoltzTraP2's limit on the Fermi function's argument (fd._FD_XMAX) set to 60. For the second set, our script finds the mean squared velocity at each energy in bins of 0.005 meV, on up to eight randomly shifted k-meshes.", "BoltzTraP2 interpolated the bands from 1,833 k-points that symmetry leaves distinct, and misses further points near the edges by about 1 meV. The crystal's lattice planes lie up to 9.3 Å apart, so each k-point near a band edge was put on a line of 12 across the zone, at right angles to those planes. As a check, the sums were repeated with lines of half as many, and with a Fourier series that is smoother from one line to the next, each time with other random shifts. That changes the given tables of Seebeck coefficients and conductivities by 1% or less, with a coefficient's size taken as at least 86 μV/K and at most 500. The values along an axis are null wherever it conducts under 2% as well as the best, since the fit's errors of a few meV can exceed the bands' own dispersion along it.", "The undoped values hang on the gap, and the coefficient above all on the assumption that electrons and holes have the same relaxation time. At 600 and 900 K they hold only for a perfect crystal, since a real one's defects can outnumber so few carriers. At 300 K so few carriers cross the gap that they aren't given.", "The values without an axis are for grains of all orientations side by side. In so low a symmetry the axes are the conductivity's principal ones, which are found anew at each doping and temperature. It can conduct under 5% as well along the third as it does at best, so the coefficient there is of little use, and a few carriers of the other sign can set it.", "The remaining notes are on the crystal's structure and ground state.", "At its size, the gap in r²SCAN is typically 20 to 40% too narrow, by our tests, and can be under half the real one."]}, "run_times": {"this_property": ["r²SCAN+SOC single point with band energies, 11 runs (20 atoms, 75 k-points): from 35 s (bands at 10 k-points) to 1.8 min (bands at 90 k-points) on 16 vCPUs (AMD EPYC), summing to 14 min.", "Gaussian-process model of a hybrid's correction to the bands, 3 runs: 4 to 5 s each on 4 vCPUs (AMD EPYC), summing to 14 s.", "HSE06+SOC single point with band energies, 3 runs (20 atoms, 18 k-points, light settings): from 2.9 min (bands at 9 k-points) to 3.5 min (bands at 12 k-points) on 16 vCPUs (AMD EPYC), summing to 9.5 min.", "r²SCAN+SOC single point with band energies, 13 runs (20 atoms, 75 k-points, bands at 94 k-points): 2.9 to 8.5 min each on 16 vCPUs (Intel Xeon), summing to 54 min.", "BoltzTraP2, band interpolation and Boltzmann transport, 3 runs (20 atoms, 18 bands): from 32 s (1,458 irreducible k-points) to 37 s (1,833 irreducible k-points) on 4 vCPUs (AMD EPYC), summing to 1.7 min.", "BoltzTraP2, band interpolation and search for valleys (20 atoms, 18 bands, 617 irreducible k-points): 7 s on 4 vCPUs (AMD EPYC).", "Together these used 21 vCPU-hours."]}}